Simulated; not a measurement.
{"formula": "Cs2TiBr6", "space_group": "Fm-3m", "property": "relaxed structure and formation energy", "method": {"name": "r²SCAN+rVV10", "program": "dft"}, "notes": ["A learned potential took the relaxation's first steps, and DFT finished it. No distortion of lower symmetry was looked for, except any that an order of spins or orbitals brings, so the crystal may be unstable against one.", "The hull is built from a list of measured and predicted phases of these elements, in the same method. Most of those were relaxed by a learned potential and then loosely by DFT, which in a few left the potential's cell as it was.", "In our tests the cohesive energies of 22 transition metals missed by 0.4 eV per atom on average, and a compound carries its elements' errors in proportion.", "The formation energy is relative to bcc Cs, ω-Ti (lower in r²SCAN+rVV10 than its usual form) and solid Br₂.", "Our list of phases has no other structure of this formula, so none was compared.", "The gap of a halide in r²SCAN+rVV10 is typically 25 to 35% too narrow, by our tests."], "values": {"formation_energy_eV_per_atom": -1.766, "energy_above_hull_meV_per_atom": 0, "cohesive_energy_eV_per_atom": 3.47, "band_gap_eV": 1.8, "gap_is_direct": false, "least_direct_gap_eV": 1.82, "density_g_per_cm3": 4.4, "volume_Å3_per_atom": 33.25, "magnetic_order": "none", "dimensions_of_bonding": 3, "is_polar": false, "nearest_neighbours_Å": {"Ti–Br": 2.52, "Cs–Br": 3.76}, "neighbours": {"Cs": "12 Br at 3.76 Å [CsBr₁₂ cuboctahedron]", "Ti": "6 Br at 2.52 Å [TiBr₆ octahedron]", "Br": "1 Ti at 2.52 Å and 4 Cs at 3.76 Å"}, "lowest_mixture_of_other_formulas": [{"formula": "CsTi2Br9", "space_group": "P2/c", "share_of_atoms": 0.667, "formation_energy_eV_per_atom": -1.495, "structure_is_by_analogy": true}, {"formula": "CsBr", "space_group": "Pm-3m", "share_of_atoms": 0.333, "formation_energy_eV_per_atom": -2.06, "structure_is_from": "the Materials Project"}], "energy_above_that_mixture_meV_per_atom": -82}, "measured": ["Measured: band gap 1.8 eV (vacancy-ordered perovskite, direct).", "Measured: band gap 1.8 eV (quasi-direct).", "Measured: band gap 1.78 eV (indirect).", "Measured: formation enthalpy -1553 kJ/mol, or -1.788 eV/atom.", "Measured: formation enthalpy -1553 kJ/mol."], "structure": {"cell": {"a": 10.618}, "sites": [["Cs", "8c", 0.25, 0.25, 0.25], ["Ti", "4a", 0, 0, 0], ["Br", "24e", 0.2372, 0, 0]], "relaxed_in": "r²SCAN+rVV10", "before_relaxation": {"source": "a calculated one, made by putting other elements into a structure from the Materials Project or the Crystallography Open Database and relaxing it with the learned potential PET-OMat", "space_group": "Fm-3m", "cell": {"a": 11.096}, "sites": [["Cs", "8c", 0.25, 0.25, 0.25], ["Ti", "4a", 0, 0, 0], ["Br", "24e", 0.2288, 0, 0]]}}, "notes_on_the_results": {"notes": ["The relaxed crystal is itself among the listed phases, one built by analogy with a form of Cs₂HfBr₆.", "No moments survive from a start with parallel spins.", "The band gap is indirect, from Γ to X. The least direct gap lies at X."], "on_the_method": {"known_error": "On compounds with a large volume per atom in our tests, it missed measured formation enthalpies by 0.06 eV per atom and volumes by 1.7% on average. Its competing phases and elements may have used any of our builds. Put on one zero, their energies agreed within 0.13 meV per atom in nine of ten, but about one magnetic run in fifty ended in another state."}}, "run_times": {"relaxation_and_ground_state": ["r²SCAN+rVV10 single point, 2 runs (9 atoms): 5 s (5×5×5 k-mesh) and 6 s (3×3×3 k-mesh, spin-polarised) on 4 vCPUs (AMD EPYC).", "r²SCAN+rVV10 relaxation (9 atoms, 3×3×3 k-mesh, 5 steps): 9 s on 4 vCPUs (AMD EPYC).", "r²SCAN+rVV10 single point with band energies, 2 runs (9 atoms, 3×3×3 k-mesh): 4 s (bands at 5 k-points) and 6 s (bands at 21 k-points) on 4 vCPUs (AMD EPYC).", "Together these used 2.0 vCPU-minutes."]}}